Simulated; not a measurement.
{"reaction": "BaEt2 → BaHEt + C2H4", "what": "β-Hydride elimination from Et in diethylbarium, in the gas", "ligands": {"Et": "ethyl"}, "about": "Each species is calculated as one uncharged molecule in vacuum, in its lowest form found, whatever its form in a real solid, liquid or vapour. Molecules are chosen to fill series, and some have never been made.", "series": ["β-Hydride elimination from Et in MEt2, in the gas", "β-Hydride elimination from X in BaX2, in the gas"], "method": {"program": "The DFT code, in Gaussian basis sets, with all electrons and scalar relativity (X2C).", "structures": "Shapes, conformers and spins were searched with the learned potential OrbMol-v2. The lowest few of each spin were then relaxed in PBE0-D3(BJ), which also gave the harmonic vibrations. That used x2c-TZVPPall on C and H, and the energies' basis on other atoms.", "energies": "Single points on those structures, each with a search for lower electronic states, in x2c-TZVPPall (quadruple zeta from K on) with added diffuse functions, and with no counterpoise correction. Open shells are unrestricted, and so is a singlet where that lowers it. Each species has the spin that is lowest in ωB97M-V, which is the main method. ωB97M(2) is a double hybrid.", "CCSD(T)": "On restricted Hartree–Fock orbitals, in x2c-TZVPPall, plus MP2's change on going to x2c-QZVPPall with added diffuse functions. Hf to Hg instead have cc-pwCVTZ-PP and cc-pwCVQZ-PP, with core potentials. The valence is correlated, with any shells just under it, and the rest is frozen. It isn't extrapolated to a complete basis.", "thermal_terms": "An ideal gas at 1 bar, of rigid rotors with PBE0-D3(BJ)'s unscaled harmonic vibrations. The entropy of modes under about 100 cm⁻¹ is damped by Grimme's formula. Only one conformer counts, so entropies and free energies of floppy molecules are rough. All the methods share these terms, and the spin–orbit shift.", "charges_and_bond_orders": "Intrinsic charges and spin populations come from the DFT code's own form of intrinsic atomic orbitals, and bond orders are Wiberg–Mayer indices in similar orbitals.", "spin_orbit_coupling": "Its shift is that of self-consistent two-component PBE0, in a triple-zeta basis with spin–orbit core potentials on heavy atoms. A light degenerate radical has its first-order lowering instead, and a free F, Cl or Br atom has its hydride's shift plus that lowering (an atom's from the DFT code's built-in PBE atom)."}, "check_against_measurements": "This kind of step is unchecked, as the check had no such case. On 16 measured enthalpies of reductive elimination (of H2, CH4, SiH4 or a halogen, mostly from groups 13 and 14), ωB97M-V is off by a mean of 11 kJ/mol (3.7%), and passes the marks that were set beforehand.", "check_of_the_search": "Of 139 random reactions that were searched again, with 2.5 times the effort and other random starts, 0 of 263 species and 2 of 32 saddles came out over 4 kJ/mol lower. The largest fall in a barrier was 41 kJ/mol (13%). The reaction enthalpies moved by a mean of 0.1 kJ/mol (0.04%). That leaves out 1 whose repeat hadn't ended.", "products_less_reactants": {"enthalpy_at_298_K_kJ_per_mol": {"ωB97M-V": 94.4, "PBE0-D3(BJ)": 111.2, "r²SCAN-D4": 107.1, "ωB97M(2)": 98.1, "CCSD(T)": 93.7}, "agreement": "The 5 values agree on its sign. They span 17 kJ/mol, or 18% of ωB97M-V's.", "its_parts_kJ_per_mol": {"ωB97M-V electronic energy": 110.9, "spin–orbit shift": 0.1, "PBE0-D3(BJ) zero-point energy": -18.0, "heating to 298 K": 1.4}, "PBE0-D3(BJ)_entropy_at_298_K_J_per_mol_K": 152, "ωB97M-V_Gibbs_energy_at_1_bar_kJ_per_mol": {"298 K": 49, "500 K": 16, "700 K": -17}, "D3(BJ)_dispersion's_part_of_PBE0's_value_kJ_per_mol": 8.2}, "barrier": {"path": "One step, in the reactant's spin, in which a hydrogen moves from the ligand's β carbon to the centre, through a four-membered ring. No other mechanism was searched, and one may be faster.", "search": "It's the lowest found in 24 tries with the learned potential OrbMol-v2, refined in PBE0-D3(BJ). It was followed downhill to both sides in PBE0-D3(BJ) too.", "check_against_measurements": "This reaction counts as unchecked, as the check had too few cases like it. A check on 9 measured activation energies (of β-hydride elimination from alkyls of B, Al and Ga, and of the decay of SiH4, Si2H6 and GeH4) missed its marks, as only 5 gave a saddle in PBE0. With ωB97M-V added for such saddles, 9 of the same cases give one, and ωB97M-V is off by a mean of 10 kJ/mol (6.3%), and most on Si2H6, whose saddle lies under its products. Its changes between like molecules are 83% off, and too few are clear for a verdict.", "notes": ["In enthalpy the saddle lies below the separate products, so parting those takes more than this barrier."], "from_the_separate_reactants_to_the_saddle_without_tunnelling": {"enthalpy_at_298_K_kJ_per_mol": {"ωB97M-V": 76.2, "PBE0-D3(BJ)": 82.5, "r²SCAN-D4": 75.6, "ωB97M(2)": 80.2, "CCSD(T)": 77.5}, "agreement": "The 5 values agree on its sign. They span 7 kJ/mol, or 9% of ωB97M-V's.", "its_parts_kJ_per_mol": {"ωB97M-V electronic energy": 90.4, "spin–orbit shift": 0.1, "PBE0-D3(BJ) zero-point energy": -13.4, "heating to 298 K": -0.9}, "PBE0-D3(BJ)_entropy_at_298_K_J_per_mol_K": 0, "ωB97M-V_Gibbs_energy_at_1_bar_kJ_per_mol": {"298 K": 76, "500 K": 76, "700 K": 75}, "D3(BJ)_dispersion's_part_of_PBE0's_value_kJ_per_mol": 1.5}, "saddle_in_PBE0-D3(BJ)": {"imaginary_wavenumber_cm⁻¹": 235, "breaking": [{"bond": "C–H", "length_Å": 2.12, "order": 0.21}, {"bond": "Ba–C", "length_Å": 2.944, "order": 0.09}], "forming": [{"bond": "Ba–H", "length_Å": 2.291, "order": 0.33}], "moving_hydrogen's_intrinsic_charge_e": -0.68, "centre's_intrinsic_charge_e": 1.83, "atoms_Å": "Ba 0.000 0.000 0.000; C 2.487 -1.048 -1.630; C 2.844 -0.082 -0.757; H 2.319 -0.840 -2.677; H 2.538 -2.096 -1.371; H 0.413 -1.484 -1.696; H 3.157 -0.322 0.255; H 2.936 0.955 -1.068; C -1.889 -0.654 2.293; C -0.420 -1.039 2.344; H -2.392 -0.507 3.257; H -2.484 -1.399 1.750; H -2.075 0.312 1.763; H -0.307 -2.109 2.537; H 0.093 -0.504 3.153"}}, "rates": {"method": "Transition-state theory for this one path, with no tunnelling or recrossing. It's capped where the step or its reverse would outrun the collisions of hard spheres 5 Å across. It's the forward rate alone, in the high-pressure limit, so a small molecule at a reactor's pressure can be far slower, and a surface far faster. The rates aren't checked against measurements, and an error of 10 kJ/mol changes one 8-fold at 300 °C. The methods share their entropies, whose error can be tenfold too, and isn't in the spread.", "200 °C": {"log10_of_the_rate_per_s": {"ωB97M-V": 4.6, "PBE0-D3(BJ)": 3.9, "r²SCAN-D4": 4.7, "ωB97M(2)": 4.2, "CCSD(T)": 4.5}, "spread_across_methods_in_powers_of_ten": 0.8, "in_ωB97M-V": {"set_by": "the saddle", "ΔH_kJ_per_mol": 76, "log10_of_the_prefactor_of_exp(−ΔH/RT)_per_s": 13.0}}, "300 °C": {"log10_of_the_rate_per_s": {"ωB97M-V": 6.2, "PBE0-D3(BJ)": 5.6, "r²SCAN-D4": 6.2, "ωB97M(2)": 5.8, "CCSD(T)": 6.0}, "spread_across_methods_in_powers_of_ten": 0.6, "in_ωB97M-V": {"set_by": "the saddle", "ΔH_kJ_per_mol": 76, "log10_of_the_prefactor_of_exp(−ΔH/RT)_per_s": 13.1}}, "400 °C": {"log10_of_the_rate_per_s": {"ωB97M-V": 7.3, "PBE0-D3(BJ)": 6.8, "r²SCAN-D4": 7.3, "ωB97M(2)": 7.0, "CCSD(T)": 7.2}, "spread_across_methods_in_powers_of_ten": 0.5, "in_ωB97M-V": {"set_by": "the saddle", "ΔH_kJ_per_mol": 76, "log10_of_the_prefactor_of_exp(−ΔH/RT)_per_s": 13.2}}}, "species": [{"species": "BaEt2", "name": "diethylbarium", "formula": "C4H10Ba", "spin": "singlet", "starts_relaxed": {"by the learned potential": 32, "by DFT, until clearly higher": 3}, "in_PBE0-D3(BJ)": {"bonds_to_the_centre": [{"ligand": "Et", "count": 2, "distances_Å": {"Ba–C": 2.594}, "bond_order": 0.43, "relaxed_force_constant_N_per_m": 96, "ligand's_intrinsic_charge_e": -0.93}], "angles_degrees": {"C–Ba–C": [111]}, "centre's_charge_e": {"intrinsic": 1.86, "Bader": 1.38}, "dipole_moment_D": 5.54, "highest_filled_level_eV": -4.56, "orbital_gap_eV": 3.42, "zero_point_energy_kJ_per_mol": 321.1, "entropy_at_298_K_J_per_mol_K": 407, "strongest_harmonic_infrared_bands_[cm⁻¹,km/mol]": [[326, 72], [2764, 250], [3004, 127], [3018, 119], [3095, 93]], "atoms_Å": "Ba 0.000 0.000 0.000; C 0.935 -1.987 -2.064; C 1.937 -1.168 -1.270; H 1.235 -2.274 -3.080; H 0.666 -2.913 -1.545; H -0.041 -1.462 -2.234; H 2.656 -1.817 -0.764; H 2.502 -0.495 -1.928; C -1.685 -2.185 1.218; C -0.730 -1.373 2.077; H -2.591 -2.555 1.712; H -1.191 -3.057 0.777; H -2.095 -1.618 0.343; H -0.041 -2.027 2.616; H -1.279 -0.782 2.821"}}, {"species": "BaHEt", "name": "ethylhydridobarium", "formula": "C2H6Ba", "spin": "singlet", "starts_relaxed": {"by the learned potential": 24, "by DFT, until clearly higher": 1}, "in_PBE0-D3(BJ)": {"bonds_to_the_centre": [{"ligand": "H", "count": 1, "distances_Å": {"Ba–H": 2.278}, "bond_order": 0.56, "relaxed_force_constant_N_per_m": 72, "ligand's_intrinsic_charge_e": -0.77}, {"ligand": "Et", "count": 1, "distances_Å": {"Ba–C": 2.578}, "bond_order": 0.42, "relaxed_force_constant_N_per_m": 100, "ligand's_intrinsic_charge_e": -0.95}], "angles_degrees": {"C–Ba–H": [113]}, "centre's_charge_e": {"intrinsic": 1.72, "Bader": 1.41}, "dipole_moment_D": 6.28, "highest_filled_level_eV": -4.83, "orbital_gap_eV": 3.56, "zero_point_energy_kJ_per_mol": 168.9, "entropy_at_298_K_J_per_mol_K": 339, "strongest_harmonic_infrared_bands_[cm⁻¹,km/mol]": [[124, 252], [238, 170], [404, 114], [1114, 829], [2761, 135]], "atoms_Å": "Ba 0.000 0.000 0.000; H 0.632 1.155 1.859; C 0.274 -2.958 0.340; C -1.073 -2.284 0.526; H 0.874 -2.926 1.257; H 0.912 -2.471 -0.442; H 0.258 -4.006 0.017; H -1.796 -2.636 -0.220; H -1.482 -2.501 1.516"}}, {"species": "C2H4", "name": "ethylene", "formula": "C2H4", "smiles": "C=C", "spin": "singlet"}], "run_times": ["search over shapes, conformers and spins, with the learned potential OrbMol-v2, 3 runs (6 to 15 atoms): 14 to 86 s each on 4 vCPUs (AMD EPYC).", "PBE0-D3(BJ) relaxations and vibrations, in the DFT code (15 atoms): 214 s on 8 vCPUs (AMD EPYC).", "single points in four functionals, with PBE0's charges and bond orders, in the DFT code, 2 runs (15 atoms): 128 to 212 s each on 8 vCPUs (AMD EPYC).", "PBE0-D3(BJ) relaxations and vibrations, in the DFT code, 2 runs (6 to 9 atoms): 10 to 99 s each on 4 vCPUs (AMD EPYC).", "single points in four functionals, with PBE0's charges and bond orders, in the DFT code, 2 runs (6 to 9 atoms): 17 to 147 s each on 4 vCPUs (AMD EPYC).", "PBE0 single points without and with spin–orbit coupling, in the DFT code, 4 runs (6 to 15 atoms): 3 to 18 s each on 4 vCPUs (AMD EPYC).", "CCSD(T) in a triple-zeta basis, and MP2 in a quadruple-zeta one, in the DFT code, 3 runs (9 to 15 atoms): 18 to 95 s each on 16 vCPUs (AMD EPYC).", "CCSD(T) in a triple-zeta basis, and MP2 in a quadruple-zeta one, in the DFT code (6 atoms): 5 s on 4 vCPUs (AMD EPYC).", "search for the saddle point, with the learned potential OrbMol-v2 (15 atoms): 199 s on 4 vCPUs (AMD EPYC).", "PBE0-D3(BJ) saddle search and vibrations, in the DFT code (15 atoms): 467 s on 8 vCPUs (AMD EPYC)."]}